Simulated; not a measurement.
{"formula": "TlMnNpS4", "space_group": "P2_1/m", "property": "plasma frequency and Fermi velocity", "method": {"name": "r²SCAN", "program": "The DFT code and BoltzTraP2 26.3.1", "known_error": "In our tests on 28 metals, its plasma frequencies missed the measured ones by 13% in the median and were mostly too high, most of all in the magnets Fe and FeSn, at 1.7 and 2.6 times the measured."}, "notes": ["BoltzTraP2 interpolated the bands from 468 irreducible k-points. The sums over the Fermi surface are at 300 K, without spin–orbit coupling. The plasma frequency is Drude's, unscreened. All electrons are taken to have one mean free path λ, which isn't calculated. Correlations that make electrons heavier are left out.", "In reality an actinide's 5f bands are much changed by spin–orbit coupling and by correlation, which are left out, so these figures are only a rough guide wherever those bands reach the Fermi level.", "These are the figures of the magnetic order that is given, and can change much with that order.", "The remaining notes are on the crystal's structure and ground state.", "A partly filled 5f shell has several states in r²SCAN, and a calculation can end in one that is up to 0.1 eV per atom above the lowest, with another gap and another ranking of the magnetic orders.", "The ground state's moments on neptunium are the spins alone, without the orbital moments that spin–orbit coupling brings. The real moments on neptunium, and their order, may be quite different, or they may vanish.", "r²SCAN puts the filled 5f levels of neptunium too high and the empty ones too low, which can close a gap, and then makes its magnetic order unreliable.", "r²SCAN can give a metal moments that are too large, or that the real one lacks, and can choose the wrong order."], "caution": "Some of these results are doubtful; see the notes after them.", "structure": {"cell": {"a": 6.499, "b": 6.242, "c": 8.928, "beta": 109.41}, "sites": [["Tl", "2e", 0.2153, 0.25, 0.4384], ["Mn", "2e", 0.7213, 0.25, 0.8201], ["Np", "2e", 0.2641, 0.25, 0.9486], ["S", "2e", 0.9314, 0.25, 0.6655], ["S", "2e", 0.931, 0.25, 0.0763], ["S", "4f", 0.4772, 0.5085, 0.7902]], "relaxed_in": "r²SCAN", "starting_structure": "a calculated one from the Alexandria database"}, "values": {"plasma_frequency_eV": 0.56, "rms_fermi_velocity_1e5_m_per_s": 1.49, "resistivity_times_mean_free_path_1e-16_ohm_m2": 247, "lowest_plasma_frequency_eV": 0.31, "highest_plasma_frequency_eV": 0.74, "resistivity_times_mean_free_path_along_best_axis_1e-16_ohm_m2": 151, "resistivity_times_mean_free_path_along_worst_axis_1e-16_ohm_m2": 661, "spin_polarisation_of_current_percent": 100}, "ground_state": {"method": "r²SCAN", "program": "dft", "energy_above_hull_meV_per_atom": 99, "magnetic_order": "ferromagnetic", "kind_of_order_is_decided_in_this_method": false}, "notes_on_the_results": {"notes": ["The plasma frequency is 0.74 eV along b, 0.54 at 12° from [10−1] and 0.31 at 7° from [101], with a root mean square of 0.56.", "The resistivity times λ is 151 × 10⁻¹⁶ Ω m² along b, 247 at 14° from [10−1] and 661 at 5° from [101], with a harmonic mean of 247.", "The mean plasma frequency is 0.56 eV for the majority spin and 0.00 eV for the minority spin, which add in squares. In these sums the two spins have 0.13 and 0.00 states per eV and atom. With one relaxation time, the current's spin polarisation is 100%, in favour of the majority spin.", "In this method it has few carriers, whose number rests on a slight overlap of the bands, so these figures are only rough.", "The remaining notes are on the crystal's structure and ground state.", "The magnetic order is undecided, since the lowest states are too close to rank with confidence.", "The ground state's bands, in r²SCAN, touch or overlap only slightly, and that functional can close a real gap."]}, "run_times": {"this_property": ["r²SCAN single point with band energies, 5 runs (14 atoms, 280 k-points, spin-polarised): from 2.0 min (bands at 70 k-points) to 3.7 min (bands at 468 k-points) on 16 vCPUs (Intel Xeon), summing to 15 min.", "BoltzTraP2, band interpolation and Boltzmann transport, 3 runs (14 atoms, 8 bands): from 3 s (70 irreducible k-points) to 3 s (468 irreducible k-points) on 4 vCPUs (AMD EPYC), summing to 9 s.", "Together these used 3.9 vCPU-hours."]}}